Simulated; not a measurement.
{"formula": "LaCuAl", "space_group": "P-62m", "property": "orbital make-up of the electronic states", "method": {"name": "r²SCAN, with Löwdin's projections of the states", "program": "our DFT code", "known_error": "In our tests on 61 crystals, our DFT code and VASP agreed within 0.05 eV on a centre and 1 point on a share nine times in ten, but another choice of orbitals often changes a share by 10 to 60% of itself, and typically moves a centre by 0.1 eV, or by 0.3 for an early metal's d and 0.7 for a metal's p."}, "notes": ["Our DFT code projects the states on free atoms' orbitals, made orthogonal by Löwdin's method, and our own script averages over energy, so counts and shares are approximate.", "A shell's centre is the mean energy of the middle 80% of its filled states, over all its element's atoms, and its marks are the means around their 10% and 90% points. Its count includes its share of the bonds, so a formally empty shell has one too.", "Energies are from the Fermi level, and states are counted down to −12 eV, or −17 for La 5d and Al 3p. A shell may have gaps between its marks, so its centre is a mean and needn't be a level. Weight in a distant band can pull a mark far out, and the centre too.", "Densities of states are of both spins, and are converged to about 5%, except beside narrow peaks and in dips. Those at the Fermi level are averaged over about 0.1 eV, so beside a steep edge they take in its tail.", "The rest of the states lies in shells that aren't named, such as most elements' outer s, or in no orbital, as between the atoms. Most metals' empty p shells aren't projected on, so their neighbours' counts and shares take in part of that weight.", "The d shell of La is wide enough to take in part of the neighbours' states, so its weight in the filled states and at the Fermi level can be too high.", "The f shell of La is empty in the free atom, so its count is mixed in from other states, and its weight in the filled states and at the Fermi level depends much on the projection."], "structure": {"cell": {"a": 7.291, "c": 4.178}, "sites": [["La", "3f", 0.423, 0, 0], ["Cu", "1a", 0, 0, 0], ["Cu", "2d", "1/3", "2/3", 0.5], ["Al", "3g", 0.7777, 0, 0.5]], "relaxed_in": "r²SCAN", "starting_structure": "a calculated one from the Alexandria database"}, "values": {"filled_shells": {"La 5d": {"electrons_per_atom": 2.4, "centre_eV": -2.17, "lower_mark_eV": -4.8, "upper_mark_eV": -0.3}, "La 4f": {"electrons_per_atom": 0.2, "centre_eV": -1.56, "lower_mark_eV": -3.7, "upper_mark_eV": -0.3}, "Cu 3d": {"electrons_per_atom": 9.6, "centre_eV": -3.45, "lower_mark_eV": -3.8, "upper_mark_eV": -3.0}, "Al 3p": {"electrons_per_atom": 2.3, "centre_eV": -2.29, "lower_mark_eV": -5.7, "upper_mark_eV": -0.5}}, "states_at_the_fermi_level_per_eV_per_atom": 0.51, "mean_states_per_eV_per_atom_in_ranges_from_the_fermi_level": {"−1.5 to 0 eV": 0.61, "−0.3 to 0 eV": 0.46, "0 to 0.3 eV": 0.63, "0 to 1.5 eV": 0.61}, "shares_at_the_fermi_level_percent": {"La 5d": 56, "Al 3p": 22, "Cu 3d": 5, "La 4f": 4, "the rest": 13}, "states_at_the_fermi_level_per_eV_per_atom_of_its_element": {"La 5d": 0.85, "La 4f": 0.062, "Cu 3d": 0.075, "Al 3p": 0.33}}, "ground_state": {"method": "r²SCAN", "program": "our DFT code", "energy_above_hull_meV_per_atom": 0, "magnetic_order": "none"}, "notes_on_the_results": {"notes": ["Within 1.5 eV of the Fermi level the density of states, per eV and atom and averaged over about 0.1 eV, is highest (0.89) at +0.30 eV. Within 1.5 eV of the Fermi level it is lowest (0.42) at −0.20 eV."]}, "run_times": {"this_property": ["Our DFT code, r²SCAN single point with density of states (9 atoms, 324 k-points, 1,936-point k-mesh for the density of states): 23 s on 16 vCPUs (AMD EPYC)."]}}